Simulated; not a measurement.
{"formula": "MgCd4S5", "space_group": "I-4", "property": "point defect", "of": {"defect": "In on Cd's site"}, "method": {"name": "HSE06 supercell at one k-point, with the atoms held where r²SCAN+rVV10 left them after a search in PBEsol, and corrected for its size", "program": "VASP 6.6.1, with our DFT code for the band gap and the permittivities, and pydefect 0.10.1 for the correction"}, "notes": ["Charges from +1 to −1 were calculated, in a supercell of 50 atoms whose images lie 10.9 Å apart. There, at one mean-value k-point, away from Γ, VASP relaxed nine defect structures with PBEsol, and then, with r²SCAN+rVV10, the best at each charge that the defect held. A relaxation stops, often at its first step in the second functional, once it is predicted to gain under 4 meV more in the first or 8 meV in the second, and that gain is counted. One that runs out of steps may have up to 50 meV left. The size correction (after Kumagai and Oba) uses a static permittivity of 8.2.", "Only the nearest neighbours are listed, so longer bonds may be left out.", "The remaining notes are on the crystal's structure and ground state.", "The gap in r²SCAN+rVV10 is typically 20 to 30% too narrow, by our tests."], "caution": "Some of these results are doubtful; see the notes after them.", "values": {"host_band_gap_eV": 2.58, "stable_charges": [1, 0], "transition_levels": [{"charges": "+1/0", "above_valence_band_eV": 2.54, "below_conduction_band_eV": 0.04, "kind": "shallow donor"}]}, "structure": {"cell": {"a": 9.181, "c": 5.81}, "sites": [["Mg", "2a", 0, 0, 0], ["Cd", "8g", 0.1005, 0.2981, 0.5008], ["S", "2c", 0, 0.5, 0.25], ["S", "8g", 0.0966, 0.8053, 0.7585]], "relaxed_in": "r²SCAN+rVV10", "starting_structure": "a calculated one, made by putting other elements into a structure from the Materials Project or the Crystallography Open Database and relaxing it with the learned potential PET-OMat"}, "ground_state": {"method": "r²SCAN+rVV10", "program": "our DFT code", "energy_above_hull_meV_per_atom": 14, "magnetic_order": "none"}, "notes_on_the_results": {"notes": ["VASP then ran HSE06 on two of the defect's structures and on the perfect cell, with the atoms held. Those are the states that were stable in r²SCAN or might become so, and the hybrid hasn't tested any other charge. The valence-band top is the perfect cell's highest level, moved by r²SCAN's step from its k-point to the true top, and the gap of 2.6 eV is HSE06's by our DFT code.", "As the Fermi level rises through the gap, the defect's charge goes from +1 to 0. (+1/0) is shallow: no deeper state of its electron was found, and a hydrogen-like model with a calculated band mass of 0.2 free-electron masses binds it by roughly 0.04 eV. No negative state was found to be stable in the gap.", "Counting from the valence-band top, the study from r²SCAN+rVV10's energies, in the same gap, has (+1/0) shallow, about 0.04 eV from the conduction-band bottom by a hydrogen-like model.", "At a charge of +1, it has 4 S at 2.46 Å, where Cd had 4 S at 2.53 Å.", "A shallow level's depth isn't the hybrid's own, since the model takes its mass and permittivity from the study in r²SCAN. HSE06 often makes so wide a gap too narrow, by a few tenths of an eV or, in the widest, by over 2 eV, so levels may lie further from one edge or both than is given, and one just inside the true gap may be missed."], "on_the_method": {"known_error": "Twenty donors' levels were 0.13 eV from measured ones on average, but the eight deeper than 0.1 eV were 0.3 off and the worst 1.2."}}, "run_times": {"this_property": ["Our DFT code, r²SCAN single point, 2 runs (10 atoms): 8 s (45 k-points) and 16 s (160 k-points) on 4 vCPUs (AMD EPYC).", "Our DFT code, r²SCAN single point with band energies, 2 runs (10 atoms, 45 k-points): 8 s (bands at 3 k-points) and 15 s (bands at 42 k-points) on 4 vCPUs (AMD EPYC).", "Our DFT code, HSE06 single point (10 atoms, 45 k-points): 36 s on 16 vCPUs (AMD EPYC).", "Our DFT code, r²SCAN single point with band energies (10 atoms, 5×5×5 k-mesh, bands at 4 k-points): 12 s on 4 vCPUs (AMD EPYC).", "Our DFT code, r²SCAN DFPT Γ-point phonons, permittivity and Born charges with their ground state (10 atoms, 81 k-points, further k-points of its own for the field's response): 50 s on 16 vCPUs (AMD EPYC).", "pydefect, finite-size charge corrections, 15 runs: 2 to 4 s each on 4 vCPUs, summing to 40 s.", "Its runs, timed or not, include those on the perfect crystal, and the semilocal search for the defect's structures."]}}